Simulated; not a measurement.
{"material": "amorphous Al₇₇Y₁₂K₁₁ oxide", "nominal_atomic_percent": {"Al": 32.22, "K": 4.6, "O": 58.16, "Y": 5.02}, "how_its_cells_were_made": "The learned potential PET-MAD-S 1.6 cooled 6 melts of about 100 atoms (starting temperature 3100 to 3900 K) at 68 to 86 K/ps, with its pressure corrected to DFT's, to 45% of their starting temperature, and then to 300 K in a few ps. VASP, in r²SCAN+rVV10 without spin, then relaxed each glass's atoms and volume at 0 K. Springs kept the hot anions from pairing. So fast a quench leaves more disorder than a real glass has, and the composition may really crystallise or unmix.", "cell": "Number 4 of 6. One cell's values scatter about the glass's.", "atoms_in_the_cell": {"Al": 32, "K": 5, "O": 58, "Y": 5}, "structure": {"method": "A learned potential's quench, last relaxed in r²SCAN+rVV10 by our DFT code.", "cubic_cell_side_angstrom": 10.991, "positions_angstrom": {"Al": [[10.11, 2.82, 7.21], [7.54, 7.1, 2.28], [9.48, 7.91, 10.95], [4.12, 0.94, 10.24], [7.48, 4.16, 2.63], [8.41, 4.79, 5.8], [10.02, 5.65, 1.96], [5.66, 9.15, 3.88], [2.55, 5.15, 9.59], [1.28, 1.49, 3.15], [7.59, 3.6, 8.6], [8.45, 9.78, 8.32], [6.37, 0.66, 9.03], [1.04, 3.77, 0.9], [6.94, 9.48, 0.38], [1.95, 2.52, 8.42], [7.96, 10.56, 3.17], [3.03, 10.35, 4.35], [3.73, 1.43, 5.71], [9.4, 2.36, 4.32], [6.22, 6.66, 6.01], [7.12, 1.52, 0.91], [3.81, 6.74, 5.16], [2.41, 8.48, 9.78], [1.31, 7.79, 4.24], [4.11, 6.88, 8.03], [10.08, 1.64, 9.72], [3.88, 9.57, 1.3], [10.7, 10.03, 9.92], [10.91, 9.62, 2.24], [1.73, 0.91, 0.55], [8.99, 3.68, 10.98]], "K": [[0.02, 6.7, 7.86], [0.31, 10.5, 6.74], [5.97, 6.32, 10.56], [1.13, 4.7, 5.08], [4.25, 3.77, 2.38]], "O": [[5.37, 8.94, 0.76], [6.57, 5.65, 2.36], [6.95, 10.85, 7.47], [6.34, 2.37, 8.35], [0.69, 8.08, 2.61], [7.19, 4.38, 7.05], [7.84, 6.43, 5.49], [2.69, 6.71, 3.85], [1.78, 2.35, 1.66], [9.55, 9.78, 3.34], [4.18, 5.31, 8.83], [3.02, 6.97, 6.68], [9.22, 1.88, 6.02], [9.98, 4.42, 6.48], [0.08, 2.4, 3.95], [7.78, 4.54, 10.04], [8.86, 9.14, 6.72], [8.3, 3.86, 4.26], [0.07, 7.16, 5.23], [3.91, 8.4, 8.9], [6.59, 10.52, 4.42], [0.28, 0.65, 10.63], [8.93, 4.31, 1.63], [5.8, 7.3, 7.57], [4.01, 10.67, 5.81], [5.22, 2.3, 5.49], [4.98, 5.43, 5.58], [5.8, 1.28, 10.72], [9.13, 2.8, 8.65], [2.67, 1.15, 4.24], [8.57, 1.93, 10.98], [8.32, 1.21, 3.67], [10.4, 6.51, 0.45], [1.71, 9.4, 4.77], [3.1, 2.35, 7.05], [1.19, 9.49, 9.16], [0.38, 1.9, 8.02], [10.74, 3.34, 10.77], [1.06, 0.01, 2.2], [7.85, 7.91, 0.66], [1.94, 6.78, 9.81], [6.62, 2.8, 1.98], [7.11, 8.53, 3.16], [5.2, 7.95, 5.09], [1.69, 4.23, 8.47], [3.36, 0.15, 0.64], [2.65, 8.58, 0.56], [7.38, 10.82, 1.49], [0.6, 4.93, 2.19], [10.37, 9.32, 0.58], [2.44, 4.7, 0.31], [9.47, 8.56, 9.35], [2.65, 1.88, 9.96], [7.16, 10.06, 9.71], [9.1, 6.7, 2.95], [4.63, 0.16, 8.78], [9.58, 0.06, 8.93], [4.11, 9.68, 3.1]], "Y": [[4.96, 3.77, 7.13], [9.21, 8.1, 4.88], [1.62, 6.74, 1.13], [5.09, 9.54, 7.4], [7.11, 1.18, 5.71]]}}, "density": {"method": "The volume that VASP's r²SCAN+rVV10 gave after the learned potential's quench.", "known_error": "It was 4% from the measured density (root mean square) in 45 oxide glasses and dense films.", "g_per_cm3": 3.04}, "thermal_conductivity": {"method": "Calculated by the harmonic theory of Allen and Feldman, in r²SCAN+rVV10 without spin, by our plane-wave PAW DFT code. That relaxed the cell's atoms again at its volume, to 0.003 eV/Å, and found its force constants by perturbation theory, at 500 eV and Γ. They were interpolated to 4×4×4 wavevectors, with the long-ranged forces of the Born charges. A mode's diffusivity sums its couplings to the others by the heat flux, and we gave that sum's delta function a Gaussian's standard deviation of 1.3 meV, which is four spacings of the lower half of the modes. The modes have Bose–Einstein statistics, and the structure is frozen at every temperature. Anharmonicity, the long free paths of sound waves, any electrons' heat and a film's interfaces are left out.", "known_error": "It usually reads low, and it failed its check on films. For about 55 bulk oxide glasses at room temperature, it gave a median 0.8 of the measured value, and 0.65 to 1.1 for eight in ten. About a quarter of those were measured as diffusivities, which we multiplied by our own heat capacities. For 19 oxide and nitride films the median was 0.8 too, but that range was 0.5 to 1.6, and it predicted the changes between one laboratory's films no better than assuming none. In–Zn and In–Ga–Zn oxides read 0.45 to 0.75, and no oxide of Hf or Zr could be checked. Other temperatures are nearly unchecked, and the cold values can be much lower still, as Si₃N₄'s was at 100 K.", "at_300_k_w_per_m_k": 0.958, "along_x_y_and_z_at_300_k_w_per_m_k": [0.967, 0.954, 0.954], "by_temperature_w_per_m_k": {"100 K": 0.438, "150 K": 0.636, "200 K": 0.778, "250 K": 0.882, "300 K": 0.958, "400 K": 1.06, "500 K": 1.12, "600 K": 1.15}}, "dielectric_response": {"method": "Perturbation theory in r²SCAN+rVV10 by our DFT code, on a shifted 2×2×2 mesh, with the ions' part from the harmonic modes at Γ. One soft mode can dominate that part in a cell.", "known_error": "These weren't themselves checked against measurements. In 356 oxide cells both constants were a median 2% above those of a method in VASP, whose static constant erred by about 25% against measured oxides. That one was 1.6 to 1.8 times too high for five of nine films with much La or Zr, and only 0.4 to 0.6 of the four highest measured constants, those of Nb₂O₅, SrTa₂O₆, LaLuO₃ and a bismuth borate.", "electronic_dielectric_constant": 2.69, "static_dielectric_constant": 8.58, "mean_born_charges_e": {"Al": 2.59, "K": 1.21, "O": -1.83, "Y": 3.46}}, "run_times": ["r²SCAN+rVV10 relaxation, perturbation theory with a field and Allen–Feldman sums in our DFT code (100 atoms): 386 s on 16 vCPUs (AMD EPYC)."]}